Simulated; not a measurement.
{"fragment": "CoH(PF3)4", "formula": "CoP4HF12", "covered_by": "I*, 7 in the cell, or 4.7 a nm²", "face": "CoSi₂(111)", "about": "Part of a network of reactions for the thermal atomic layer deposition of CoSi2 on itself. The slab was cut from the crystal at rev-vdW-DF2's lattice (a = 5.349 Å), and is 10.7 Å thick, with its lowest 50% of atoms held and Si outermost. In rev-vdW-DF2 it had the lowest surface energy of 18 endings of 9 low-index faces that aren't polar, each in its smallest cell, at chemical potentials midway between those of the film's equilibria with its two neighbouring solids. In rev-vdW-DF2's tests of this slab with Cl, CO and an adatom, a finer k-mesh than the energies' moved an energy of adsorption by up to 0.02 eV (1.6%), a wider cell (where the site was the same) by 0.01 eV (1.2%), and more held layers by 0.09 eV (7.5%), where the percentages are of those energies' mean size.", "method": "Plane-wave PAW DFT in our DFT code. rev-vdW-DF2 made the structures and vibrations, from starts that learned potentials proposed, and r²SCAN+rVV10, optB88-vdW and RPBE are single points on those structures. optB88-vdW is close kin to rev-vdW-DF2, so their agreement shows little. RPBE has no dispersion, so it binds large fragments too weakly, to the slab and to each other. A star marks what is adsorbed. Energies are electronic, with no zero-point energy unless they say so. PET-MAD ran with D3 dispersion. The slab is Co48Si96, with its lowest 72 atoms held, in a cell of 1.49 nm² by 32.5 Å, with a dipole correction. Its k-mesh is 2×2 shifted for structures and 3×3 shifted for energies, which are extrapolated from a Gaussian smearing of 0.2 eV. Each energy had a search for lower electronic states. rev-vdW-DF2's also tested for a magnet, and the other methods have spin only where it found one. In a bond or a structure the slab's atoms are marked (s) and the layer's (l), and z is from the slab's highest atom under the layer alone. Atoms count as bonded within 1.22 times the sum of their covalent radii plus 0.1 Å, and hollows of different stacking aren't told apart. Wavenumbers are with the slab held still, so by the reduced mass the stretch of a bond to one of its atoms is too low, by up to about half where that atom is much the lighter. The layer is held still too, so the stretch of a heavy atom's bond to one of its light atoms can be several times too low. The layer's copies are spectators, and whatever the equation names is added to them. Every structure has that same count, which stay whole on the slab but are arranged anew, and its energy is taken against the layer alone, as its own search arranged it, which needn't be the lowest way. What is added can squeeze the spectators into the rest of a small cell, which can cost more than on a wide face at this coverage. Only a metal atom that is added, bare or in a complex, may bond to spectators, and not if one of its ligands is their like. Any other bond to one counts as another species, and so as another step. Whether such a layer would form, or last at a process's temperature, isn't tested here.", "the_layer_alone_in_rev-vdW-DF2": {"copies_by_their_bonds": {"I to 1 Co and 1 Si": 7}}, "known_errors": ["Against 9 binding energies of H, O and small molecules on Ru, Rh and Ir, derived from measurements, the mean absolute error was 0.33 eV (29% of the mean size) in rev-vdW-DF2, 0.49 (43%) in r²SCAN+rVV10, 0.33 (29%) in optB88-vdW and 0.29 (25%) in RPBE. In rev-vdW-DF2, all of them were too strong. RPBE's error is mostly that of NH₃ and two alkanes, which it binds too weakly or not at all. In rev-vdW-DF2, 7 differences between them of over 0.2 eV (0.61 on average) were 25% off, and 100% had the right sign. So rev-vdW-DF2 missed our pass mark (0.2 eV and 25%, with differences under 50% off and 85% right in sign). Trends between faces are barely tested. No measured case had a halogen, a precursor or a large ligand, or was on Mo or a compound.", "In all 26 whole reactions that were checked against tabulated enthalpies (of metal halides, carbonyls and RuO₄), all four methods put the way from the gaseous precursor to the film too far uphill, by a mean 1.6 to 1.9 eV a molecule (47% to 57% of the mean size). Their spread doesn't show this error, and how it's shared among the steps is unknown.", "That check is of clean faces. Among spectators only two values were checked, water's binding among O on Ru and CO's barrier to burning among O on Rh (with 0.44 of a layer, against the measured 0.5), and the mean absolute error was 0.18 eV (20% of the mean size) in rev-vdW-DF2, 0.33 (37%) in r²SCAN+rVV10, 0.18 (21%) in optB88-vdW and 0.27 (30%) in RPBE. These are too few for a pass.", "A lower arrangement may exist. A fragment that is no step's reactant has seldom had such a start.", "Of 161 random states and tops on covered faces, a search twice as long from another seed found one lower by over 0.1 eV for 29 (18%), by 1.12 eV at most, and only a higher one for 25. It found one for 1 of the 2 that had none.", "In 14 random cases with no spin in the narrower cells, VASP's r²SCAN+rVV10 gave the saddles' heights over their two ends within 0.008 eV of this program's on average (1.0% of their mean size), and 0.04 eV at worst."], "search": "The learned potential PET-MAD relaxed 56 starts, and then 48 changes to the lowest. The starts brought the free molecule down onto the layer or into a hole in it, or took its poses from the clean face, so a lower form may lie behind a barrier. Another learned potential relaxed the lowest again. DFT relaxed 4 of the proposed structures.", "reaction": "CoH(PF3)4(g) → CoH(PF3)4*", "its_energy_eV": {"covered": {"rev-vdW-DF2": -0.48, "r²SCAN+rVV10": -0.57, "optB88-vdW": -0.69, "RPBE": 0.27, "range": "0.96 eV, 191% of their mean size (0.21 eV without RPBE)", "signs": "differ, but only by RPBE's"}, "clean": {"rev-vdW-DF2": -0.55, "r²SCAN+rVV10": -0.61, "optB88-vdW": -0.75, "RPBE": 0.27}}, "rise_from_the_clean_face_eV": {"rev-vdW-DF2": 0.07, "r²SCAN+rVV10": 0.04, "optB88-vdW": 0.06, "RPBE": 0.0, "range": "0.07 eV, of values near zero (0.03 eV without RPBE)", "signs": "too near zero to tell"}, "in_rev-vdW-DF2": {"bonded": "it lies clear of the slab", "bonded_on_the_clean_face": "no bond to the slab", "bonds_to_the_slab_Å": "none, and the nearest contact is 3.65 Å", "own_bonds_Å": {"Co1–P3": 2.07, "F2–P3": 1.58, "P3–F4": 1.58, "P3–F5": 1.58, "Co1–P7": 2.07, "F6–P7": 1.57, "P7–F8": 1.57, "P7–F9": 1.57, "Co1–P11": 2.06, "F10–P11": 1.58, "P11–F12": 1.58, "P11–F13": 1.58, "Co1–P15": 2.07, "F14–P15": 1.58, "P15–F16": 1.58, "P15–F17": 1.58, "Co1–H18": 1.5}, "bader_charge_e": -0.1, "bader_charges_e": {"Co1": 0.01, "F2": -0.8, "P3": 2.38, "F4": -0.79, "F5": -0.79, "F6": -0.79, "P7": 2.4, "F8": -0.79, "F9": -0.79, "F10": -0.8, "P11": 2.38, "F12": -0.8, "F13": -0.79, "F14": -0.8, "P15": 2.39, "F16": -0.8, "F17": -0.81}, "work_function_eV": {"the_layer_alone": 4.49, "with_it": 4.57}, "wavenumbers_cm-1": "8 14 18 21 23 26 30 33 34 39 53 53 68 70 78 177 181 182 206 211 214 216 223 225 326 330 336 340 349 350 355 357 388 389 401 486 490 504 509 622 652 798 800 811 814 818 820 833 835 849 856 862 900 1952", "to_the_nearest_spectators_Å": ["H18–I(l) 2.85", "F10–I(l) 3.60", "F14–I(l) 3.64"], "structure_Å": "Co1 0.00 0.00 5.74; F2 0.78 -3.04 5.48; P3 -0.16 -2.00 6.22; F4 0.08 -2.52 7.70; F5 -1.53 -2.74 5.95; F6 -0.09 0.57 8.84; P7 0.75 0.75 7.53; F8 2.13 0.22 8.06; F9 1.03 2.29 7.64; F10 -2.03 1.96 4.36; P11 -1.77 1.05 5.62; F12 -3.13 0.25 5.57; F13 -2.18 2.10 6.73; F14 2.41 -0.63 3.84; P15 1.54 0.52 4.47; F16 2.72 1.45 4.96; F17 1.19 1.29 3.13; H18 -0.52 -0.53 4.45; I(l) -0.62 -2.12 2.08; I(l) -0.70 4.39 2.05; I(l) 5.09 1.07 2.05"}, "run_times": ["a search for a fragment's layers with the learned potential PET-MAD (158 atoms): 3,680 s on 16 vCPUs (AMD EPYC).", "anneals by molecular dynamics, and relaxations with a learned potential, and not DFT (151 atoms): 76 s on one shared H100.", "relaxations with a learned potential, and not DFT, 2 runs (151 to 169 atoms): 1 to 2 s each on one shared H100.", "rev-vdW-DF2 relaxation of a slab in our DFT code, 8 runs (151 to 169 atoms): 93 to 1,382 s each on 16 vCPUs (AMD EPYC, Intel Xeon).", "rev-vdW-DF2 single point on a slab in our DFT code, with a search for lower electronic states, 3 runs (151 atoms): 92 to 1,380 s each on 16 vCPUs (Intel Xeon).", "a search for a fragment's poses with the learned potential PET-MAD (162 atoms): 2,260 s on 16 vCPUs (Intel Xeon).", "a search for a fragment's poses among spectators with the learned potential PET-MAD (169 atoms): 868 s on 16 vCPUs (AMD EPYC).", "r²SCAN+rVV10 single point on a slab in our DFT code, with a search for lower electronic states, 2 runs (151 to 169 atoms): 357 to 640 s each on 16 vCPUs (AMD EPYC, Intel Xeon).", "optB88-vdW single point on a slab in our DFT code, with a search for lower electronic states, 2 runs (151 to 169 atoms): 97 to 178 s each on 16 vCPUs (AMD EPYC, Intel Xeon).", "RPBE single point on a slab in our DFT code, with a search for lower electronic states, 2 runs (151 to 169 atoms): 146 to 235 s each on 16 vCPUs (Intel Xeon).", "a run of our DFT code that needed more memory (169 atoms): 542 s on 16 vCPUs (Intel Xeon).", "rev-vdW-DF2 single point on a slab in our DFT code, with a search for lower electronic states (169 atoms): 522 s on 32 vCPUs (AMD EPYC).", "rev-vdW-DF2 force constants of an adsorbate by finite differences in our DFT code, 3 runs (169 atoms): 1,494 to 2,299 s each on 16 vCPUs (AMD EPYC, Intel Xeon)."]}